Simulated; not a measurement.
{"formula": "WO3", "space_group": "P4/ncc", "property": "point defect", "of": {"defect": "O vacancy", "site": ["O", "4c", 0.25, 0.25, 0.4953]}, "method": {"name": "HSE06 supercell at one k-point, with the atoms relaxed from where r²SCAN left them after a search in PBEsol, and corrected for its size", "program": "VASP 6.6.1, with our DFT code for the band gap and the permittivities, and pydefect 0.10.1 for the correction", "known_error": "Seven anion vacancies' levels were 0.5 eV from measured ones on average; those tests had no relaxation in the hybrid."}, "notes": ["An element's sites are numbered in the order in which the structure lists them.", "A shallow level's depth isn't the hybrid's own, since the model takes its mass and permittivity from the study in r²SCAN.", "The remaining notes are on the crystal's structure and ground state.", "The gap in r²SCAN is typically 20 to 30% too narrow, by our tests."], "caution": "Some of these results are doubtful; see the notes after them.", "values": {"host_band_gap_eV": 2.24, "stable_charges": [2, 1, 0], "further_charges_may_be_stable": true, "transition_levels": [{"charges": "+2/+1", "above_valence_band_eV": 2.24, "below_conduction_band_eV": 0.0, "kind": "shallow donor"}, {"charges": "+1/0", "above_valence_band_eV": 2.24, "below_conduction_band_eV": 0.0, "kind": "shallow donor"}]}, "structure": {"origin_choice": 2, "cell": {"a": 5.221, "c": 7.947}, "sites": [["W", "4c", 0.25, 0.25, 0.2141], ["O", "4c", 0.25, 0.25, 0.4953], ["O", "8f", 0.0441, 0.9559, 0.25]], "relaxed_in": "r²SCAN", "starting_structure": "a calculated one from the Materials Project"}, "ground_state": {"method": "r²SCAN", "program": "our DFT code", "energy_above_hull_meV_per_atom": 5, "magnetic_order": "none"}, "notes_on_the_results": {"notes": ["The perfect crystal gains by a distortion that a defect or a carrier set off in the larger supercell, so it is probably unstable at 0 K, and these numbers are for the undistorted form.", "Charges from +2 to 0 were calculated, in a supercell of 64 atoms whose images lie 10.4 Å apart. There, at one mean-value k-point, away from Γ, VASP relaxed ten defect structures with PBEsol, and then, with r²SCAN, the best at each charge that the defect held. A relaxation stops, often at its first step in the second functional, once it is predicted to gain under 4 meV more in the first or 8 meV in the second, and that gain is counted. One that runs out of steps may have up to 50 meV left. The size correction (after Kumagai and Oba) uses a static permittivity taken as 8 to over 200 by axis. In our DFT code's perturbation theory with r²SCAN a polar vibration is imaginary, at 128i cm⁻¹, so the crystal has no static permittivity of its own, and that vibration is taken as real and very soft. Each of two sites of O had its own search through the charges. The numbers here are for the site O1, on which the defect costs least in r²SCAN, to within 0.1 eV, in mid-gap.", "VASP then relaxed the perfect cell and two of the defect's structures in HSE06, on the same lattice. The perfect cell's atoms moved by up to 0.05 Å, which gained 0.13 eV, and the defect's structures were given the same moves beforehand. The valence-band top is the perfect cell's highest level, moved by r²SCAN's step from its k-point to the true top. The gap of 2.24 eV is HSE06's by our DFT code on r²SCAN's structure, less the 0.11 eV by which relaxing narrowed it at the cell's k-point. These values leave out spin–orbit coupling, which narrows the ground state's gap by 0.04 eV.", "With r²SCAN, VASP also ran the states that are stable or nearly so in a larger supercell, of 160 atoms whose images lie 14.1 Å apart, but at a charge of +2, a distortion arises there by which the perfect crystal itself gains 0.74 eV. So they all keep the first cell's energies, of which that state's is less sure than usual.", "As the Fermi level rises through the gap, the defect's charge goes from +2 to +1, then 0. (+2/+1) is shallow: no deeper state of its electron was found, and a hydrogen-like model with a calculated band mass of 0.3 free-electron masses binds it by under 0.01 eV. (+1/0) is shallow: no deeper state of its electron was found, and a hydrogen-like model with a calculated band mass of 0.3 free-electron masses binds it by under 0.01 eV. No negative state was found to be stable in the gap.", "Counting from the valence-band top, the study from r²SCAN's energies, in HSE06's gap of 2.35 eV on r²SCAN's structure, has (+2/+1) shallow, under 0.01 eV from the conduction-band bottom by a hydrogen-like model; (+1/0) shallow, under 0.01 eV from the conduction-band bottom by a hydrogen-like model.", "At a charge of +2, its nearest W (at first 1.73 Å away) moves about 0.65 Å outwards.", "In HSE06 some of the charge is in a band at a charge of +1, so that state is left out.", "The defect's own relaxation in HSE06 gained 0.11 eV at +2.", "No run was made at a negative charge, since the search stops where PBEsol shows no level of the defect's own for more electrons, so such a state isn't ruled out.", "The levels on the other site are only for information, and are from r²SCAN's energies, counted from HSE06's valence-band top. On O2 it costs 1.03 eV more in mid-gap, and has (+2/+1) shallow, under 0.01 eV from the conduction-band bottom by a hydrogen-like model; (+1/0) shallow, under 0.01 eV from the conduction-band bottom by a hydrogen-like model.", "These further numbers aren't settled. A state at a charge of +1 isn't counted, since some of the charge is in a band. If it is counted, then by HSE06's own states, at +2 and +1, (+2/+1) lies 0.67 eV inside the conduction band. The energy of so spread an electron depends on the cell. At its one k-point, the perfect crystal's lowest empty level lies 0.51 eV above the conduction-band bottom, and the electron gains up to 0.15 eV by exchange with itself.", "The remaining notes are on the crystal's structure and ground state.", "The crystal lies 5 meV per atom above another structure of this formula, a measured one (COD 2106293) in space group P-1."]}, "run_times": {"this_property": ["Our DFT code, HSE06 single point with band energies (16 atoms, 75 k-points, bands at 5 k-points): 72 s on 16 vCPUs (AMD EPYC).", "Our DFT code, r²SCAN single point with band energies (16 atoms, 108 k-points, bands at 4 k-points): 8 s on 4 vCPUs (AMD EPYC).", "Our DFT code, r²SCAN DFPT Γ-point phonons, permittivity and Born charges with their ground state (16 atoms, 64 k-points, 216-point k-mesh for the density and further k-points of its own for the field's response): 74 s on 16 vCPUs (AMD EPYC).", "pydefect, finite-size charge corrections, 14 runs: 3 to 4 s each on 4 vCPUs (AMD EPYC), summing to 55 s.", "Its runs, timed or not, include those on the perfect crystal, and the semilocal search for the defect's structures."]}}